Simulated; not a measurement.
{"formula": "C10H16O4", "space_group": "P2_1", "property": "relaxed structure and formation energy", "method": {"name": "r²SCAN+rVV10", "program": "dft", "known_error": "On molecular and organic crystals with hydrogen in our tests, none with a Hubbard U, it put 14 formation energies 0.1 eV per atom below their measured enthalpies, and made volumes 5% too small, on average. Its competing phases and elements may have used any of our builds. Put on one zero, their energies agreed within 0.13 meV per atom in nine of ten, but about one magnetic run in fifty ended in another state."}, "notes": ["The hull is built from a list of measured and predicted phases of these elements, in the same method. Most of those were relaxed by a learned potential and then loosely by DFT, which in a few left the potential's cell as it was.", "The formation energy leaves out zero-point energy, which matters with so much hydrogen.", "The cohesive energy is relative to free atoms, and not to free molecules.", "An organic compound can lie far above the hull and still keep, since its bonds change only over high barriers.", "The groups are judged by their atoms' distances, and leave out bonds to metals.", "A label such as C1 counts that element's sites, in the structure's order.", "The formation energy is relative to graphite, H₂ molecules and O₂ molecules.", "Our list of phases has no other structure of this formula, so none was compared.", "In a crystal of molecules, the gap in r²SCAN+rVV10 was typically 35 to 45% narrower than by G₀W₀ in our tests."], "values": {"formation_energy_eV_per_atom": -0.349, "energy_above_hull_meV_per_atom": 163, "cohesive_energy_eV_per_atom": 4.54, "band_gap_eV": 4.7, "gap_is_direct": false, "least_direct_gap_eV": 4.74, "density_g_per_cm3": 1.4, "volume_Å3_per_atom": 7.93, "magnetic_order": "none", "covalent_groups_of_non_metals_per_formula_unit": {"C10H16O4": 1}, "dimensions_of_bonding": 0, "is_polar": true, "nearest_neighbours_Å": {"H–O": 0.98, "C–H": 1.09, "C–O": 1.22}, "neighbours": {"C1 and C8": "3 H at 1.09 Å and 1 C at 1.49 to 1.52 Å", "C2 and C9": "1 H at 1.09 Å, 1 O at 1.42 to 1.46 Å and 2 C at 1.52 to 1.57 Å", "C3 and C7": "2 H at 1.09 Å (109° apart) and 2 C at 1.52 to 1.55 Å (C–C–C 90 to 102°)", "C4": "2 O at 1.22 and 1.33 Å (123° apart) and 1 C at 1.49 Å", "C5 and C6": "1 H at 1.09 Å and 3 C at 1.53 to 1.57 Å", "C10": "1 O at 1.44 Å and 3 C (1 at 1.52, 1 at 1.53 and 1 at 1.54 Å)", "H1, H2, H3, H4, H5, H6, H7, H8, H10, H11, H12, H14, H15 and H16": "1 C at 1.09 Å", "H9 and H13": "1 O at 0.98 Å, facing 1 O at 1.74 to 1.75 Å (O–H···O 162 to 174°)", "O1": "2 C at 1.33 and 1.46 Å (116° apart)", "O2 and O4": "1 H at 0.98 Å and 1 C at 1.42 to 1.44 Å", "O3": "1 C at 1.22 Å"}, "lowest_mixture_of_other_formulas": [{"formula": "H2O", "space_group": "R-3", "share_of_atoms": 0.4, "formation_energy_eV_per_atom": -1.067, "structure_is_from": "the Materials Project"}, {"formula": "CH4", "space_group": "I-43m", "share_of_atoms": 0.333, "formation_energy_eV_per_atom": -0.258, "structure_is_from": "the Materials Project"}, {"formula": "C", "share_of_atoms": 0.267}], "energy_above_that_mixture_meV_per_atom": 163}, "structure": {"cell": {"a": 5.599, "b": 14.617, "c": 6.289, "beta": 112.43}, "sites": [["C", "2a", 0.0034, 0, 0.5063], ["C", "2a", 0.0928, 0.2295, 0.2053], ["C", "2a", 0.1095, 0.3227, 0.0987], ["C", "2a", 0.1674, 0.9532, 0.3999], ["C", "2a", 0.1891, 0.8257, 0.0243], ["C", "2a", 0.2077, 0.7293, 0.9251], ["C", "2a", 0.2616, 0.7105, 0.3211], ["C", "2a", 0.2867, 0.5657, 0.0977], ["C", "2a", 0.2893, 0.8123, 0.2858], ["C", "2a", 0.3388, 0.6675, 0.1355], ["H", "2a", -0.0016, 0.0732, 0.474], ["H", "2a", 0.09, 0.9896, 0.6924], ["H", "2a", 0.0606, 0.6948, 0.2908], ["H", "2a", 0.0821, 0.5497, 0.044], ["H", "2a", 0.1468, 0.2318, 0.3917], ["H", "2a", 0.1913, 0.4715, 0.5567], ["H", "2a", 0.1955, 0.3775, 0.2219], ["H", "2a", 0.2105, 0.3189, 0.9806], ["H", "2a", 0.2591, 0.1059, 0.2399], ["H", "2a", 0.2849, 0.8822, 0.976], ["H", "2a", 0.3106, 0.7254, 0.809], ["H", "2a", 0.3547, 0.5411, -0.0339], ["H", "2a", 0.3368, 0.1707, 0.9168], ["H", "2a", 0.3847, 0.6868, 0.4925], ["H", "2a", 0.3935, 0.5297, 0.2578], ["H", "2a", 0.49, 0.8344, 0.3664], ["O", "2a", 0.141, 0.8629, 0.3938], ["O", "2a", 0.243, 0.1622, 0.151], ["O", "2a", 0.3149, 0.9924, 0.3284], ["O", "2a", 0.3875, 0.1827, 0.7866]], "relaxed_in": "r²SCAN+rVV10", "before_relaxation": {"source": "a measured one from the Crystallography Open Database", "space_group": "P2_1", "cell": {"a": 5.713, "b": 14.951, "c": 6.459, "beta": 112.68}, "sites": [["C", "2a", 0.0114, 0, 0.4966], ["C", "2a", 0.0943, 0.2281, 0.1895], ["C", "2a", 0.1121, 0.3199, 0.0903], ["C", "2a", 0.1678, 0.9547, 0.3883], ["C", "2a", 0.1805, 0.8246, 0.0253], ["C", "2a", 0.2, 0.7289, 0.9371], ["C", "2a", 0.2611, 0.7166, 0.3254], ["C", "2a", 0.2829, 0.5715, 0.1206], ["C", "2a", 0.2853, 0.8156, 0.2811], ["C", "2a", 0.333, 0.6714, 0.147], ["H", "2a", 0.0292, 0.0649, 0.4888], ["H", "2a", 0.0694, 0.9814, 0.6539], ["H", "2a", 0.0855, 0.7013, 0.3068], ["H", "2a", 0.1017, 0.5602, 0.0803], ["H", "2a", 0.1434, 0.2318, 0.3555], ["H", "2a", 0.1671, 0.4833, 0.582], ["H", "2a", 0.1863, 0.3668, 0.2051], ["H", "2a", 0.1982, 0.3181, 0.9835], ["H", "2a", 0.2541, 0.1169, 0.212], ["H", "2a", 0.2608, 0.8729, 0.968], ["H", "2a", 0.2912, 0.7284, 0.8324], ["H", "2a", 0.3338, 0.5485, 0.0021], ["H", "2a", 0.352, 0.1752, 0.8864], ["H", "2a", 0.3788, 0.6995, 0.4783], ["H", "2a", 0.3809, 0.5413, 0.2624], ["H", "2a", 0.4678, 0.8338, 0.3463], ["O", "2a", 0.1427, 0.8663, 0.386], ["O", "2a", 0.2413, 0.163, 0.1339], ["O", "2a", 0.3036, 0.9931, 0.3125], ["O", "2a", 0.3981, 0.1865, 0.7804]]}}, "measured": ["Measured at 200 K: a = 5.713 Å, b = 14.951 Å, c = 6.459 Å and β = 112.68° (Farcet et al., Organic letters, 2012; COD 1507617). The relaxed volume is 6.5% smaller. In the measured cell, the relaxed fractional coordinates put every atom but H within 0.17 Å of its measured place, and every H within 0.32 Å. A measured place of H is often rough, above all where it was found with X-rays, which hardly see H and put it too near the atom that it is bonded to."], "notes_on_the_results": {"notes": ["DFT reaches this structure both by itself and after a learned potential has taken the relaxation's first steps. No distortion of lower symmetry was looked for, except any that an order of spins or orbitals brings, so the crystal may be unstable against one.", "Its volume ends 7% smaller than in the measured structure from which it began. The calculation leaves out thermal and zero-point expansion.", "The strongest bonds, judged by their lengths, form separate C₁₀H₁₆O₄ groups, and the shortest contact between those is H–O at 1.74 Å. Between atoms other than H it is O–O at 2.69 Å.", "No moments survive from a start with parallel spins.", "The band gap is indirect, from a point near k = (0.3, 0, 0.3) to the zone-boundary point k = (0.5, 0, −0.5). The least direct gap lies at the zone-boundary point k = (0.5, 0, −0.5). Here k is in the reciprocal axes of the conventional cell."]}, "run_times": {"relaxation_and_ground_state": ["The learned potential PET-MAD, first guess at the structure, which DFT may not use (60 atoms): 39 s on 4 vCPUs (Intel Xeon).", "r²SCAN+rVV10 single point, 2 runs (60 atoms, 20 k-points, spin-polarised): 11 to 32 s each on 16 vCPUs.", "r²SCAN+rVV10 relaxation, 4 runs (60 atoms): from 22 s (12 k-points, 5 steps) to 97 s (20 k-points, 16 steps) on 16 vCPUs (Intel Xeon), summing to 3.7 min.", "r²SCAN+rVV10 single point with band energies, 2 runs (60 atoms, 20 k-points): 17 s (bands at 15 k-points) and 43 s (bands at 66 k-points) on 16 vCPUs (Intel Xeon).", "Together these used 89 vCPU-minutes."]}}